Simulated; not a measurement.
{"formula": "Sr6Te3SeS2", "space_group": "C2/m", "property": "orbital make-up of the electronic states", "method": {"name": "r²SCAN+rVV10, with Löwdin's projections of the states", "program": "our DFT code", "known_error": "In our tests on 61 crystals, our DFT code and VASP agreed within 0.05 eV on a centre and 1 point on a share nine times in ten, but another choice of orbitals often changes a share by 10 to 60% of itself, and typically moves a centre by 0.1 eV, or by 0.3 for an early metal's d and 0.7 for a metal's p."}, "notes": ["Our DFT code projects the states on free atoms' orbitals, made orthogonal by Löwdin's method, and our own script averages over energy, so counts and shares are approximate.", "A shell's centre is the mean energy of the middle 80% of its filled states, over all its element's atoms, and its marks are the means around their 10% and 90% points. Its count includes its share of the bonds, so a formally empty shell has one too.", "Energies are from the valence-band top, and states are counted down to −17 eV. A shell may have gaps between its marks, so its centre is a mean and needn't be a level. Weight in a distant band can pull a mark far out, and the centre too.", "The shares of the highest filled and the lowest empty state are means over any states that are degenerate with them. Those within 0.3 eV can differ, since a flatter band nearby can outweigh that state.", "The rest of the states lies in shells that aren't named, such as most elements' outer s, or in no orbital, as between the atoms. Most metals' empty p shells aren't projected on, so their neighbours' counts and shares take in part of that weight.", "The empty d shell of Sr is projected on for the shares, and not for the counts.", "The d shell of Sr is wide enough to take in part of the neighbours' states, so its weight in the filled states can be too high.", "These states are calculated without spin–orbit coupling, which would split Se 4p and Te 5p.", "The remaining notes are on the crystal's structure and ground state.", "The gap in r²SCAN+rVV10 is typically 20 to 30% too narrow, by our tests.", "With spin–orbit coupling a gap in r²SCAN+rVV10 is usually too narrow, so it needn't be nearer the real one than the gap without."], "values": {"filled_shells": {"Te 5s": {"electrons_per_atom": 1.8, "centre_eV": -9.69, "lower_mark_eV": -9.9, "upper_mark_eV": -9.6}, "Te 5p": {"electrons_per_atom": 5.4, "centre_eV": -1.24, "lower_mark_eV": -2.3, "upper_mark_eV": -0.5}, "Se 4p": {"electrons_per_atom": 5.4, "centre_eV": -1.82, "lower_mark_eV": -2.6, "upper_mark_eV": -1.1}, "S 3p": {"electrons_per_atom": 5.4, "centre_eV": -2.0, "lower_mark_eV": -2.7, "upper_mark_eV": -1.3}}, "shares_within_0.3_eV_of_the_valence_band_top_percent": {"Te 5p": 78, "Sr 4d": 12, "S 3p": 5, "Se 4p": 4, "the rest": 1}, "shares_within_0.3_eV_of_the_conduction_band_bottom_percent": {"Sr 4d": 94, "Te 5p": 1, "S 3p": 1, "the rest": 3}, "shares_of_the_highest_filled_state_percent": {"Te 5p": 79, "S 3p": 9, "Se 4p": 6, "Sr 4d": 5, "the rest": 1}, "shares_of_the_lowest_empty_state_percent": {"Sr 4d": 97, "the rest": 3}}, "structure": {"cell": {"a": 7.793, "b": 13.497, "c": 7.841, "beta": 109.35}, "sites": [["Sr", "4i", 0.2371, 0, 0.7283], ["Sr", "8j", 0.246, 0.3304, 0.7295], ["Te", "2a", 0, 0, 0], ["Te", "4g", 0, 0.3351, 0], ["Se", "2d", 0, 0.5, 0.5], ["S", "4h", 0, 0.1668, 0.5]], "relaxed_in": "r²SCAN+rVV10", "starting_structure": "a calculated one from the Alexandria database"}, "ground_state": {"method": "r²SCAN+rVV10", "program": "our DFT code", "energy_above_hull_meV_per_atom": 35, "magnetic_order": "none"}, "run_times": {"this_property": ["Our DFT code, r²SCAN+rVV10 single point with density of states, 2 runs (12 atoms, 4×4×4 k-mesh, 648-point k-mesh for the density of states): 46 to 50 s each on 16 vCPUs (AMD EPYC).", "Of these, the runs added for the analysis of the shells (methods run: r²SCAN+rVV10) used 12 vCPU-minutes.", "Of these, the runs added for the analysis of the band edges (methods run: r²SCAN+rVV10) used 13 vCPU-minutes.", "A calculation may also rest on runs that weren't added for it."]}}